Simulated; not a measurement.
{"material": "amorphous SiO₂/largely crystalline HfO₂ with an oxide layer of 75% Al and 25% Te", "family": "dipole layers between amorphous silica and largely crystalline hafnia", "design": {"dopant": "Al", "codopant": "Te", "share": 25}, "added_cations_1e14_per_cm2": {"Al": 5.44, "Te": 1.81}, "method": "Learned potentials made this structure. NEP89 quenched the two films, and PET-MAD relaxed them, and then, with every mass set to 25 u, melted the middle of the stack at 5000 K, held it at 3200 K for 4.5 ps, cooled it to 1400 K in 9 ps and then to 100 K, and relaxed it. r²SCAN at 500 eV (PAW, Γ point, dipole correction) then relaxed it for up to 12 steps, towards 0.12 eV/Å. Atoms tagged 0 stayed where the potentials put them, and those tagged 2 moved as one body. The undoped stacks' and crystalline oxides' values were calculated beforehand in the DFT code, with the same PAW files. A threshold shift is the vacuum step of a blank, which is the same stack with a layer of HfO₂, less this stack's.", "check_against_measurements": "This method missed its check: for six elements, differences between mean shifts were 0.32 V off, where 0.25 was allowed and predicting no change gives 0.44. That supports a large change's direction, and not its size. The other quantities are unchecked. Measured with Al alone, in other stacks: +40 mV for each 10¹⁴/cm² (Suarez-Segovia et al., IEEE Electron Device Letters), and +0.12 V for 0.56 nm of its oxide (Zheng et al., IEEE Transactions on Electron Devices, 2022). No measured shift was compared for Te.", "limits": "There is no silicon channel, gate metal or fixed charge, and the layer was put at the interface by hand. The potentials have no explicit long-range electrostatics. PET-MAD's energies favour large dipoles more than r²SCAN's do, so it probably exaggerates differences between layers. The slab's free faces can set its gap. The melt's height is fixed by an assumed volume for each oxide, which the added thickness mostly repeats.", "note": "This is one small glass. Its step scatters from glass to glass by 0.6 to 1.2 V, depending on the layer, so only the mean of many is a prediction. A state's shares are as the DFT code divides it among the atoms, and another division would give other shares.", "zero_of_the_shifts": "The blank only adds HfO₂ to HfO₂, which should shift nothing, yet its vacuum step lies 0.26 ± 0.05 V from that of the stack with no layer, for an unknown cause. So the zero of these shifts is unsure by about that much, and those from the blank were mostly more negative than the measured ones. This layer's mean shift is negative from the blank and positive from the stack with no layer, so the calculation doesn't show which way it moves a threshold.", "threshold_shift_of_all_cells_V": {"mean": -0.056, "standard_error": 0.079, "cells": 127, "mean_from_the_stack_with_no_layer": 0.21}, "r2SCAN": {"vacuum_step_hafnia_less_silica_eV": -2.522, "slab_gap_eV": 3.733, "highest_filled_state_shares": {"Si": 0.04, "O": 0.95, "Hf": 0.0, "Al": 0.01, "Te": 0.0}, "lowest_empty_state_shares": {"Si": 0.0, "O": 0.41, "Hf": 0.46, "Al": 0.0, "Te": 0.12}, "threshold_shift_V": 0.67, "largest_force_left_eV_per_angstrom": 0.412, "dopants": {"Al": {"effective_coordination_number": 4.02, "oxygen_bond_angstrom": 1.783, "share_of_its_oxygens_on_Si": 0.45, "share_of_its_oxygens_on_Hf": 0.5}, "Te": {"effective_coordination_number": 3.29, "oxygen_bond_angstrom": 1.93, "share_of_its_oxygens_on_Si": 0.43, "share_of_its_oxygens_on_Hf": 0.43}}, "Si_O_Si_bridges": 42, "oxygens_on_one_Si": 12, "O_O_bonds": 0}, "structure_from_the_learned_potentials": {"cell_angstrom": [10.5, 10.5, 29.0], "elements": "Si Si Si O O O O O Si O O O O O O O O O Si O Si O O O Si O O O O O Si O Si O O Si Si O Si Si Si O O O Si O O O Si O O Si O Si Si O O O O O O O O Si O O O Si Si O Si Si Hf O O Hf Hf O Hf O O O O O O Hf O Hf O Hf Hf O O Hf Hf O O O O Hf O O Hf O O O O Hf Hf Hf O Hf O O O O O Hf O O O O O Hf O Hf Hf O Hf O O O Hf O Hf O O O O O Hf O O O Al Al Al O O O O O Al Te Te O O O Al O O O O O Al", "tags": "101000110010010110110100101010110101100011110110011011010001100101011000122122212221121222221212122211121121112211112121112121221111222221211121111111111111111111111", "positions_angstrom": [[5.289, 7.977, 11.361], [5.356, 6.507, 5.939], [5.331, 1.976, 9.257], [4.18, 5.397, 5.778], [1.628, 4.806, 5.706], [1.114, 8.47, 7.873], [4.226, 3.054, 9.827], [7.262, 4.221, 11.122], [8.049, 5.33, 6.151], [6.78, 2.412, 8.604], [5.07, 4.296, 12.357], [6.089, 2.103, 6.087], [2.906, 4.525, 8.002], [6.795, 3.309, 14.057], [0.042, 10.028, 6.074], [9.308, 9.588, 12.669], [6.236, 6.742, 11.931], [6.75, 5.894, 5.345], [3.539, 6.312, 10.133], [5.417, 9.405, 12.119], [1.043, 8.726, 6.281], [5.581, 8.211, 9.772], [2.514, 9.02, 5.721], [9.442, 9.755, 8.407], [0.35, 1.915, 9.62], [4.476, 9.098, 7.625], [3.733, 7.398, 11.338], [7.927, 3.803, 6.659], [0.849, 0.893, 10.761], [8.487, 1.21, 6.856], [8.859, 3.972, 10.82], [1.496, 3.022, 9.57], [0.017, 8.71, 9.031], [9.687, 4.54, 12.09], [3.513, 2.834, 6.065], [2.838, 3.838, 9.454], [8.814, 10.01, 14.124], [0.571, 7.324, 5.62], [4.574, 1.642, 6.438], [4.758, 7.742, 8.459], [5.361, 3.074, 13.397], [1.441, 9.879, 12.949], [5.693, 0.929, 10.418], [3.336, 0.385, 11.414], [0.358, 5.767, 6.059], [9.445, 2.539, 10.263], [0.666, 8.864, 10.483], [5.62, 6.753, 7.521], [9.351, 6.058, 8.585], [2.543, 5.107, 10.461], [9.061, 4.881, 9.552], [4.083, 9.208, 6.044], [5.034, 5.554, 10.054], [10.195, 5.561, 13.253], [9.804, 0.37, 7.278], [9.567, 7.42, 9.34], [4.896, 7.964, 5.32], [0.142, 5.61, 7.68], [4.504, 1.344, 8.043], [5.203, 1.542, 12.883], [0.756, 4.528, 14.129], [0.369, 1.413, 7.983], [4.37, 0.25, 5.62], [5.974, 5.199, 11.354], [9.456, 5.36, 5.324], [0.26, 6.991, 12.8], [3.315, 7.041, 8.625], [1.855, 0.666, 12.04], [4.904, 0.426, 11.742], [8.207, 6.273, 7.471], [3.06, 4.377, 6.379], [7.349, 2.369, 7.067], [6.349, 7.427, 18.241], [9.851, 5.137, 23.624], [6.354, 7.944, 23.68], [8.026, 10.1, 19.556], [1.105, 9.095, 23.248], [9.853, 10.387, 23.625], [8.102, 3.845, 23.253], [8.025, 1.089, 18.106], [1.103, 7.625, 21.858], [1.101, 5.101, 21.666], [2.852, 5.138, 23.62], [10.01, 9.806, 15.232], [7.716, 8.768, 14.514], [2.853, 1.262, 22.15], [0.11, 5.673, 16.403], [8.105, 9.094, 23.253], [6.35, 2.695, 23.68], [6.352, 1.258, 22.155], [1.102, 3.845, 23.248], [8.1, 2.374, 21.866], [6.385, 3.682, 19.407], [2.854, 6.511, 22.15], [8.036, 4.931, 19.637], [4.611, 10.351, 21.667], [3.022, 5.296, 15.991], [2.854, 7.948, 23.675], [4.608, 5.102, 21.668], [4.603, 3.845, 23.25], [2.839, 3.734, 19.694], [3.095, 6.222, 20.062], [1.024, 10.184, 19.545], [8.104, 7.624, 21.864], [6.722, 2.791, 16.543], [6.307, 8.98, 19.652], [8.102, 5.098, 21.67], [2.634, 1.914, 17.41], [9.806, 7.56, 18.407], [1.319, 9.619, 15.913], [4.606, 7.626, 21.862], [9.851, 1.259, 22.153], [1.624, 6.523, 18.177], [9.595, 3.696, 19.474], [2.009, 7.869, 15.568], [6.311, 6.244, 20.008], [8.102, 10.349, 21.67], [6.144, 2.031, 18.212], [6.352, 5.135, 23.627], [9.846, 1.0, 19.977], [6.632, 6.924, 16.122], [9.383, 2.936, 16.182], [1.101, 10.35, 21.666], [9.788, 2.178, 18.166], [9.856, 7.947, 23.676], [4.456, 10.017, 19.554], [4.607, 9.095, 23.251], [1.101, 2.374, 21.859], [1.178, 4.816, 19.463], [4.557, 0.825, 18.025], [6.322, 0.949, 20.037], [9.97, 6.204, 19.97], [6.354, 6.509, 22.154], [4.604, 2.376, 21.861], [9.852, 6.51, 22.152], [6.353, 10.385, 23.629], [2.854, 10.388, 23.619], [2.629, 8.922, 19.807], [2.851, 2.697, 23.674], [0.733, 8.922, 17.764], [4.546, 4.713, 19.613], [2.74, 0.913, 19.886], [9.853, 2.697, 23.677], [8.161, 6.166, 18.139], [0.345, 3.968, 15.979], [1.699, 6.388, 16.346], [2.965, 7.503, 18.862], [9.797, 8.924, 19.873], [4.418, 8.272, 18.211], [2.762, 0.432, 16.176], [4.294, 3.334, 17.509], [8.115, 8.659, 17.975], [7.827, 2.454, 15.212], [4.782, 4.677, 16.171], [8.365, 7.268, 15.458], [0.845, 0.942, 17.871], [4.044, 3.345, 14.433], [8.132, 0.92, 14.452], [0.279, 8.719, 12.188], [0.976, 3.528, 17.881], [4.949, 5.753, 17.882], [8.777, 5.874, 14.159], [1.746, 2.827, 15.736], [1.932, 2.044, 12.892], [2.218, 3.204, 14.096]]}, "structure_after_r2SCAN": {"cell_angstrom": [10.5, 10.5, 29.0], "elements": "Si Si Si O O O O O Si O O O O O O O O O Si O Si O O O Si O O O O O Si O Si O O Si Si O Si Si Si O O O Si O O O Si O O Si O Si Si O O O O O O O O Si O O O Si Si O Si Si Hf O O Hf Hf O Hf O O O O O O Hf O Hf O Hf Hf O O Hf Hf O O O O Hf O O Hf O O O O Hf Hf Hf O Hf O O O O O Hf O O O O O Hf O Hf Hf O Hf O O O Hf O Hf O O O O O Hf O O O Al Al Al O O O O O Al Te Te O O O Al O O O O O Al", "tags": "101000110010010110110100101010110101100011110110011011010001100101011000122122212221121222221212122211121121112211112121112121221111222221211121111111111111111111111", "positions_angstrom": [[5.261, 7.913, 11.363], [5.356, 6.507, 5.939], [5.33, 1.964, 9.251], [4.18, 5.397, 5.778], [1.628, 4.806, 5.706], [1.114, 8.47, 7.873], [4.225, 3.034, 9.834], [7.186, 4.139, 11.056], [8.049, 5.33, 6.151], [6.78, 2.412, 8.604], [4.966, 4.244, 12.266], [6.089, 2.103, 6.087], [2.906, 4.525, 8.002], [6.717, 3.247, 13.859], [0.042, 10.028, 6.074], [9.202, 9.431, 12.382], [6.195, 6.663, 11.927], [6.75, 5.894, 5.345], [3.518, 6.283, 10.103], [5.357, 9.345, 12.118], [1.043, 8.726, 6.281], [5.568, 8.185, 9.788], [2.514, 9.02, 5.721], [9.442, 9.755, 8.407], [0.334, 1.886, 9.604], [4.476, 9.098, 7.625], [3.706, 7.338, 11.339], [7.927, 3.803, 6.659], [0.754, 0.836, 10.768], [8.487, 1.21, 6.856], [8.778, 3.898, 10.722], [1.524, 2.948, 9.618], [0.017, 8.71, 9.031], [9.64, 4.414, 11.987], [3.513, 2.834, 6.065], [2.834, 3.812, 9.442], [8.633, 9.837, 13.816], [0.571, 7.324, 5.62], [4.574, 1.642, 6.438], [4.758, 7.742, 8.459], [5.262, 2.996, 13.261], [1.312, 9.781, 12.974], [5.625, 0.867, 10.391], [3.236, 0.241, 11.415], [0.358, 5.767, 6.059], [9.396, 2.49, 10.162], [0.752, 8.821, 10.447], [5.62, 6.753, 7.521], [9.351, 6.058, 8.585], [2.521, 5.081, 10.444], [8.988, 4.873, 9.513], [4.083, 9.208, 6.044], [5.012, 5.53, 10.001], [10.065, 5.46, 13.142], [9.804, 0.37, 7.278], [9.58, 7.411, 9.367], [4.896, 7.964, 5.32], [0.142, 5.61, 7.68], [4.504, 1.344, 8.043], [5.066, 1.459, 12.826], [0.618, 4.438, 14.034], [0.369, 1.413, 7.983], [4.37, 0.25, 5.62], [5.922, 5.142, 11.303], [9.456, 5.36, 5.324], [0.161, 6.896, 12.733], [3.315, 7.041, 8.625], [1.768, 0.584, 12.019], [4.821, 0.333, 11.688], [8.207, 6.273, 7.471], [3.06, 4.377, 6.379], [7.349, 2.369, 7.067], [6.203, 7.188, 17.984], [9.682, 4.764, 23.34], [6.185, 7.571, 23.395], [7.918, 9.78, 19.267], [0.935, 8.722, 22.964], [9.684, 10.014, 23.341], [7.932, 3.471, 22.969], [7.873, 0.747, 17.805], [0.934, 7.252, 21.574], [0.932, 4.727, 21.382], [2.682, 4.764, 23.335], [9.789, 9.58, 14.958], [7.507, 8.611, 14.139], [2.684, 0.888, 21.865], [-0.084, 5.71, 16.131], [7.936, 8.721, 22.968], [6.18, 2.321, 23.396], [6.183, 0.885, 21.871], [0.933, 3.472, 22.964], [7.931, 2.0, 21.582], [6.181, 3.406, 19.071], [2.684, 6.138, 21.866], [7.848, 4.678, 19.33], [4.442, 9.977, 21.383], [2.877, 5.181, 15.646], [2.684, 7.574, 23.391], [4.439, 4.728, 21.384], [4.434, 3.472, 22.966], [2.669, 3.422, 19.218], [2.929, 5.925, 19.772], [0.872, 9.873, 19.205], [7.934, 7.251, 21.58], [6.573, 2.393, 16.221], [6.18, 8.665, 19.416], [7.933, 4.724, 21.385], [2.581, 1.678, 17.163], [9.693, 7.304, 18.008], [1.232, 9.467, 15.216], [4.436, 7.252, 21.577], [9.681, 0.886, 21.868], [1.552, 6.356, 17.853], [9.008, 3.143, 19.265], [1.942, 7.728, 15.191], [6.113, 5.936, 19.726], [7.933, 9.975, 21.386], [6.031, 1.735, 17.913], [6.183, 4.762, 23.343], [9.664, 0.603, 19.686], [6.412, 6.826, 15.831], [9.209, 2.774, 15.89], [0.932, 9.977, 21.382], [9.568, 1.92, 17.899], [9.687, 7.573, 23.392], [4.314, 9.758, 19.282], [4.437, 8.722, 22.966], [0.931, 2.001, 21.574], [1.107, 4.702, 19.19], [4.389, 0.592, 17.736], [6.149, 0.624, 19.742], [9.81, 5.818, 19.607], [6.185, 6.135, 21.869], [4.434, 2.002, 21.576], [9.683, 6.136, 21.867], [6.184, 10.012, 23.344], [2.685, 10.014, 23.334], [2.478, 8.615, 19.492], [2.682, 2.324, 23.39], [0.507, 8.804, 17.38], [4.396, 4.397, 19.288], [2.648, 0.572, 19.694], [9.684, 2.323, 23.393], [7.973, 5.901, 17.803], [0.107, 3.92, 15.868], [1.568, 6.297, 16.026], [2.919, 7.232, 18.556], [9.694, 8.544, 19.575], [4.31, 8.087, 17.914], [2.529, 0.274, 15.848], [4.188, 3.151, 17.179], [7.969, 8.399, 17.693], [7.723, 2.267, 14.922], [4.611, 4.547, 15.891], [8.137, 7.177, 15.186], [0.815, 0.948, 17.803], [3.934, 3.24, 14.311], [8.015, 0.78, 14.083], [0.186, 8.568, 12.057], [0.414, 3.645, 17.699], [4.677, 5.588, 17.64], [8.595, 5.762, 13.935], [1.613, 2.807, 15.701], [1.828, 1.917, 12.925], [2.07, 3.168, 14.051]]}, "run_times": ["melt and quench of 2 cells with the learned potential PET-MAD, 64 runs (165 atoms): 1,908 to 4,987 s each on 4 vCPUs (AMD EPYC, Intel Xeon).", "r²SCAN relaxation, 128 runs (165 atoms): 108 to 736 s each on 16 vCPUs (AMD EPYC, Intel Xeon).", "HSE06 single point, 4 runs (165 atoms): 373 to 729 s each on 16 vCPUs (AMD EPYC, Intel Xeon)."]}